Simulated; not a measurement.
{"material": "amorphous C₄₈H₂₇B₂₅ at 2.213 g/cm³", "nominal_atomic_percent": {"B": 25.0, "C": 48.0, "H": 27.0}, "how_its_cells_were_made": "Learned potentials (NEPs) cooled 6 melts of about 123 atoms (starting temperature 3500 to 4000 K) at 33 to 560 K/ps, at the stated density. Of several coolings of each, the amorphous one of lowest energy was annealed by the learned potential PET-MAD. The amorphous ones were 6 from NEP89. VASP, in r²SCAN+rVV10 without spin, then relaxed each glass's atoms at 0 K. Springs hindered gas molecules from forming while it was hot. The density is an input. So fast a quench leaves far more dangling bonds than a real film has, and the composition may really crystallise or unmix.", "cell": "Number 1 of 6. One cell's values scatter about the glass's.", "atoms_in_the_cell": {"B": 31, "C": 59, "H": 33}, "structure": {"method": "A learned potential's quench, last relaxed in r²SCAN+rVV10 by our DFT code.", "cubic_cell_side_angstrom": 9.315, "positions_angstrom": {"B": [[7.15, 4.1, 4.65], [5.26, 3.24, 5.88], [8.92, 8.18, 6.31], [0.88, 1.52, 5.96], [0.55, 9.01, 0.53], [2.74, 1.44, 7.86], [0.67, 5.44, 6.42], [8.65, 7.16, 1.11], [2.59, 7.7, 0.04], [4.2, 2.11, 7.13], [4.55, 8.01, 7.63], [6.02, 0.09, 7.94], [4.88, 6.35, 0.65], [7.34, 4.71, 8.88], [5.05, 6.38, 8.18], [1.3, 5.74, 8.1], [3.21, 0.02, 5.74], [5.23, 8.15, 0.69], [7.45, 8.32, 7.48], [8.69, 2.51, 3.92], [4.86, 8.86, 4.06], [4.63, 6.44, 2.82], [6.44, 6.11, 9.17], [5.48, 7.57, 5.74], [1.34, 3.75, 6.23], [7.22, 2.45, 0.44], [1.1, 3.25, 8.06], [1.74, 6.38, 1.26], [0.97, 7.71, 2.5], [3.08, 0.76, 3.18], [3.23, 4.49, 2.78]], "C": [[2.05, 0.66, 6.62], [3.17, 2.0, 1.07], [2.92, 4.7, 4.34], [1.14, 6.43, 5.36], [6.03, 7.73, 7.25], [4.61, 5.18, 7.33], [2.54, 3.43, 5.21], [8.22, 3.77, 0.46], [4.1, 7.5, 9.07], [6.5, 2.4, 2.05], [4.53, 3.92, 1.89], [2.2, 8.2, 1.64], [0.33, 6.45, 1.96], [6.74, 5.22, 5.77], [0.07, 7.63, 9.11], [3.88, 8.02, 6.21], [8.51, 0.76, 2.55], [6.55, 2.63, 5.2], [8.84, 0.57, 1.26], [6.27, 7.07, 0.98], [6.96, 1.51, 4.38], [9.08, 5.95, 7.49], [0.03, 7.41, 4.97], [0.25, 1.42, 4.55], [7.45, 1.71, 3.03], [5.64, 5.78, 3.75], [0.69, 8.36, 3.91], [7.13, 0.24, 5.11], [6.22, 4.52, 3.49], [3.73, 3.3, 6.13], [3.49, 4.48, 7.09], [7.96, 0.07, 6.28], [7.16, 9.28, 8.91], [4.04, 2.99, 0.86], [3.0, 0.91, 0.05], [3.16, 8.65, 2.58], [4.17, 7.88, 3.1], [0.32, 2.72, 6.79], [2.4, 1.87, 2.33], [5.91, 6.21, 5.07], [8.83, 7.45, 7.7], [0.39, 3.43, 0.19], [7.98, 1.07, 0.13], [2.06, 9.13, 0.33], [7.33, 7.31, 1.95], [6.29, 2.6, 8.42], [5.82, 3.63, 2.45], [6.16, 8.69, 4.77], [0.07, 0.37, 3.7], [6.52, 3.87, 7.91], [5.81, 4.41, 6.74], [1.89, 5.8, 4.21], [2.66, 5.19, 1.52], [8.64, 4.0, 3.98], [4.15, 5.43, 1.69], [1.38, 6.81, 9.05], [5.51, 1.6, 7.67], [2.04, 4.62, 7.41], [3.89, 0.73, 4.48]], "H": [[5.19, 9.17, 1.27], [2.24, 2.83, 2.8], [0.59, 2.46, 0.66], [0.08, 4.41, 4.63], [7.27, 8.43, 0.22], [2.16, 2.56, 8.24], [3.23, 7.15, 6.24], [8.66, 1.41, 8.63], [7.39, 6.54, 2.71], [8.59, 2.98, 6.82], [1.66, 8.59, 4.37], [2.6, 4.52, 0.66], [1.42, 1.49, 2.06], [2.39, 6.6, 3.66], [1.57, 9.12, 7.16], [4.3, 1.7, 4.72], [7.06, 2.39, 6.14], [7.19, 8.24, 2.49], [8.5, 6.9, 4.5], [5.71, 1.67, 1.81], [1.83, 7.06, 5.93], [0.96, 4.11, 0.8], [8.2, 0.98, 6.81], [3.79, 5.12, 4.84], [4.52, 3.09, 9.22], [1.16, 5.39, 3.55], [2.39, 2.56, 4.59], [8.25, 4.22, 1.46], [3.99, 0.48, 9.29], [8.66, 4.47, 3.01], [8.72, 5.34, 8.35], [7.5, 5.7, 6.38], [9.22, 5.89, 2.76]]}}, "density": {"method": "It's an input.", "g_per_cm3": 2.21}, "pressure": {"method": "The static pressure at that density, in r²SCAN+rVV10 by our DFT code.", "known_error": "It was within 1.5 GPa of VASP's in 19 films. It depends on the quench, and isn't a prediction of a deposited film's stress.", "caution": "Some of these results are doubtful; see the notes after them.", "gpa": 11.5, "notes_on_the_results": {"caution": ["At this density the quenched network is strongly compressed, so the values below aren't those of a film that is free of stress."]}}, "thermal_conductivity": {"method": "Calculated by the harmonic theory of Allen and Feldman, in r²SCAN+rVV10 without spin, by our plane-wave PAW DFT code. That relaxed the cell's atoms again at its volume, to 0.003 eV/Å, and found its force constants by perturbation theory, at 500 eV and the k-point (¼, ¼, ¼). They were interpolated to 4×4×4 wavevectors. The long-ranged forces of the Born charges are left out in this cell, where the filled and empty levels at that k-point, which may be a defect's, lie within 0.5 eV, and the levels there are smeared by 0.05 eV. A mode's diffusivity sums its couplings to the others by the heat flux, and we gave that sum's delta function a Gaussian's standard deviation of 2.4 meV, which is four spacings of the lower half of the modes. The modes have Bose–Einstein statistics, and the structure is frozen at every temperature. Anharmonicity, the long free paths of sound waves, any electrons' heat and a film's interfaces are left out.", "known_error": "It failed its check, and can read far too low. For 17 films of silicon nitride, silicon and carbon at room temperature, it gave a median 0.7 of the measured value, and 0.4 to 1.0 for eight in ten. It told them apart no better than one constant does. Hydrogenated silicon came out at a third of the measured value, and a bulk diamond-like carbon at under a tenth. Three carbon films read 0.8 to 1.5 at room temperature, and 0.4 to 0.9 at 100 K.", "cautions": ["Some of these results are doubtful; see the notes after them."], "at_300_k_w_per_m_k": 1.39, "along_x_y_and_z_at_300_k_w_per_m_k": [1.35, 1.47, 1.34], "by_temperature_w_per_m_k": {"100 K": 0.419, "150 K": 0.717, "200 K": 0.984, "250 K": 1.21, "300 K": 1.39, "400 K": 1.65, "500 K": 1.82, "600 K": 1.93}, "notes_on_the_results": {"cautions": ["In this cell, halving or doubling the Gaussian changes the value at 100 K by 18%."]}}, "run_times": ["r²SCAN+rVV10 relaxation, perturbation theory and Allen–Feldman sums in our DFT code (123 atoms): 378 s on 16 vCPUs (AMD EPYC)."]}